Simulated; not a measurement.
{"formula": "ZnSnO3", "space_group": "R-3", "property": "electronic permittivity and Born charges", "method": {"name": "HSE06 perturbation theory, with the ions held, on the structure from r²SCAN", "program": "dft", "known_error": "In our tests of HSE06 on 19 crystals without moments, the electronic permittivity was typically 2% from the measured one, and at worst 35% too low."}, "notes": ["The indices and the reflectance, at normal incidence, hold well below the gap and above the vibrations, and the polarisability is by Clausius and Mossotti's relation. A single permittivity is a mean over directions, and the single index and the reflectance follow from the mean electronic permittivity. The principal indices are listed lowest first, and the birefringence is their spread.", "Tensors have x along a and y in the plane of a and b, and a Born tensor is that of the atom at its site's listed position, with a row for each direction of the field.", "The structure's stability wasn't tested in HSE06.", "The values leave out spin–orbit coupling.", "The remaining notes are on the crystal's structure and ground state.", "A real form can lie above another if it is made at high pressure or temperature. DFT can also misrank two forms, as r²SCAN puts rutile above anatase, and hcp Co above bcc.", "The gap of an oxide of Zn, Cd, In or tetravalent Sn in r²SCAN is often half the real one."], "caution": "The crystal's structure or ground state is in some doubt; see the notes after the results.", "structure": {"cell": {"a": 5.299, "c": 14.06}, "sites": [["Zn", "6c", 0, 0, 0.1352], ["Sn", "6c", 0, 0, 0.3503], ["O", "18f", 0.0074, 0.3061, 0.2519]], "relaxed_in": "r²SCAN", "starting_structure": "a calculated one from the Materials Project"}, "values": {"electronic_permittivity": 4.0, "refractive_index": 2.0, "principal_refractive_indices": [1.95, 2.023, 2.023], "birefringence": 0.073, "reflectance_below_the_gap": 0.111, "electronic_polarisability_Å3_per_formula_unit": 6.8, "electronic_permittivity_tensor": [[4.09, 0, 0], [0, 4.09, 0], [0, 0, 3.8]], "born_charges_e": [{"site": "Zn", "mean": 2.49, "tensor": [[2.44, 0.03, 0], [-0.03, 2.44, 0], [0, 0, 2.58]]}, {"site": "Sn", "mean": 3.98, "tensor": [[4.22, -0.01, 0], [0.01, 4.22, 0], [0, 0, 3.5]]}, {"site": "O", "mean": -2.16, "tensor": [[-2.03, 0.03, -0.34], [0.05, -2.41, -0.09], [-0.44, -0.19, -2.03]]}]}, "ground_state": {"method": "r²SCAN", "program": "dft", "energy_above_hull_meV_per_atom": 55, "magnetic_order": "none"}, "notes_on_the_results": {"notes": ["The field's k-mesh was a little too coarse. So the response is corrected by two thirds of the change that r²SCAN shows from that mesh to a converged one, since HSE06's electronic permittivity changed by about that share in our tests. Uncorrected, its mean is 3.97.", "The remaining notes are on the crystal's structure and ground state.", "Another structure of this formula, one from the Materials Project in space group R3c, lies 23 meV per atom below the crystal."]}, "run_times": {"this_property": ["HSE06 single point (10 atoms, 50 k-points): 15 s on 16 vCPUs (Intel Xeon).", "HSE06 DFPT permittivity and Born charges with their ground state (10 atoms, 50 k-points): 2.4 min on 16 vCPUs (AMD EPYC).", "r²SCAN DFPT permittivity and Born charges with their ground state, 2 runs (10 atoms): 42 s (50 k-points) and 3.7 min (5×5×5 k-mesh, 6×6×6 k-mesh for the field's response in a reduced basis) on 4 vCPUs (AMD EPYC).", "Together these used 60 vCPU-minutes."]}}